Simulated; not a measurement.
{"formula": "CaCu4P2", "space_group": "P4_2/mnm", "property": "phonon-limited electrical resistivity", "method": {"name": "Harmonic phonons and their coupling to the electrons by linear response in r²SCAN, without spin–orbit coupling, and then the Boltzmann equation, whose result our own script scales to the converged plasma energy", "program": "dft", "known_error": "In our tests it gave 0.35 to 1.6 times the measured resistivities of 37 compounds, and typically 0.85 times."}, "notes": ["The mesh of phonons stands for a supercell 13 Å wide. The electrons' smearing of 0.4 eV, with which the phonons were calculated, can hide a weak charge-density wave. For the sums over the Fermi surface, the phonons and their coupling were interpolated onto a much denser mesh.", "The resistivity that is given without an axis is the inverse of the conductivity's mean over directions, the mean free path is a mean too, and the plasma energy a root mean square.", "In our tests on 20 superconductors, λ in r²SCAN was typically 1.5 times the value inferred from experiment."], "caution": "Some of these results are doubtful; see the notes after them.", "structure": {"cell": {"a": 7.256, "c": 3.769}, "sites": [["Ca", "2a", 0, 0, 0], ["Cu", "8i", 0.1639, 0.5834, 0], ["P", "4f", 0.2805, 0.2805, 0]], "relaxed_in": "r²SCAN", "starting_structure": "a calculated one from the Materials Project"}, "values": {"resistivity_300K_microohm_cm": 17, "resistivity_by_axis_300K_microohm_cm": {"a": 25, "c": 11}, "resistivity_rise_300K_percent_per_K": 0.38, "resistivity_77K_microohm_cm": 2.2, "resistivity_of_8nm_wire_along_best_of_three_axes_300K_microohm_cm": 21, "current_weighted_mean_free_path_300K_nm": 20, "drude_lifetime_300K_fs": 30, "electronic_thermal_conductivity_by_wiedemann_franz_300K_W_per_m_K": 43, "plasma_energy_eV": 3.1, "plasma_energy_by_axis_eV": {"a": 2.5, "c": 4.0}, "root_mean_square_fermi_speed_1e6_m_per_s": 0.56, "states_of_both_spins_at_fermi_level_per_eV_per_atom": 0.17, "electron_phonon_coupling_lambda": 0.13, "transport_electron_phonon_coupling": 0.15, "phonon_energy_below_which_half_of_the_transport_coupling_lies_meV": 19, "phonon_energy_below_which_half_of_the_resistivity_at_77K_lies_meV": 14}, "ground_state": {"method": "r²SCAN", "program": "dft", "energy_above_hull_meV_per_atom": 0, "magnetic_order": "none"}, "notes_on_the_results": {"notes": ["In μΩ cm, the resistivity is 1207 times the transport coupling, λ_tr, over the square of the plasma energy in eV, times 0.93 for how fully 300 K excites the phonons, and times 1.00 for the rest: the current favours the states that scatter least, and the bands change within kT of the Fermi level. The rise with temperature and the value at 77 K are by Ziman's formula, which at 77 K lay 10 to 80% above the full Boltzmann equation in our tests.", "The wire is a square one along c, the best of three directions at right angles, whose walls scatter every electron diffusely. Wires in other directions may differ: in our two tests on cubic metals, they gave up to 7% more in NiAl, and about twice as much in ReO₃.", "The mean free path isn't scaled to the converged plasma energy, and its convergence with the mesh for the Fermi surface wasn't checked. With an eighth of the points on the mesh for the Fermi surface, the resistivity comes out 2% lower, and changes by up to 2% along single directions, and the wire's differs by 3%. The full mesh's density of states is within 3% of the converged one. The phonons' own mesh wasn't refined. At q = (0.5, 0, 0) and q = (0.5, 0, 0.5) in the reciprocal axes of the cell that is given, where a distortion would double the primitive cell, the phonons are merely interpolated, so an instability there could be missed.", "The remaining notes are on the crystal's structure and ground state.", "Learned potentials relaxed some other structures of this formula and put them higher, and DFT didn't calculate them, so one may still be lower."]}, "run_times": {"this_property": ["r²SCAN single point, 2 runs (14 atoms): 6 s (48 k-points) and 15 s (448 k-points) on 4 vCPUs (AMD EPYC 9R45).", "r²SCAN relaxation (14 atoms, 180 k-points, 3 steps): 22 s on 4 vCPUs (Intel Xeon 6975P-C).", "r²SCAN DFPT electron–phonon coupling with its ground state, Boltzmann resistivity and Eliashberg equations (14 atoms, 216 k-points, 8-point q-mesh, 4,096-point fine k- and q-mesh): 91 min on 60 vCPUs (AMD EPYC).", "Together these used 91 vCPU-hours."]}}